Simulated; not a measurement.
{"formula": "GaTeSe2", "space_group": "Pm", "property": "effective masses", "method": {"name": "r²SCAN+rVV10 without spin–orbit coupling or phonons, as the bare bands' conductivity masses, averaged over each edge's carriers at 300 K", "program": "The DFT code and BoltzTraP2 26.3.1", "known_error": "In our tests against HSE06 with spin–orbit coupling, r²SCAN's mean masses were 8% off for the electrons of 12 semiconductors and 13% off for the holes of nine, which were mostly too light."}, "notes": ["A carrier's mass is the harmonic mean over directions.", "The distance to the next band is the least at one k-point, among the states within 0.1 eV of the edge.", "Spin–orbit coupling on its heavy atoms can change the masses markedly.", "Coordinates of k are in the reciprocal axes of the conventional cell.", "The remaining notes are on the crystal's structure and ground state.", "Without spin–orbit coupling, a narrow gap in r²SCAN+rVV10 of a compound of Sb, Te, Hg or Tl can be too wide as well as too narrow."], "values": {"electron_mass_mₑ": 0.41, "electron_masses_by_direction_mₑ": {"along b": 0.28, "along c": 0.35, "normal to the bc plane": 1.0}, "electron_density_of_states_mass_mₑ": 0.43, "effective_density_of_conduction_states_at_300_K_per_cm3": 7.2e+18, "conduction_bottom_at": "zone-boundary point k = (0, 0, 0.5)", "distance_to_the_next_conduction_band_eV": 0.31, "hole_mass_mₑ": 1.1, "hole_masses_by_direction_mₑ": {"along b": 0.37, "at 13° from the normal to the bc plane": 8.0, "at 13° from c": 20}, "hole_density_of_states_mass_mₑ": 2.9, "effective_density_of_valence_states_at_300_K_per_cm3": 1.2e+20, "valence_top_at": "zone-boundary point k = (0, 0, 0.5)", "distance_to_the_next_valence_band_eV": 0.55}, "structure": {"cell": {"a": 6.653, "b": 3.958, "c": 9.073, "beta": 103.33}, "sites": [["Ga", "1a", 0, 0, 0], ["Ga", "1a", 0.5023, 0, 0.7205], ["Te", "1b", 0.0999, 0.5, 0.3556], ["Te", "1b", 0.2773, 0.5, 0.0795], ["Se", "1a", 0.4026, 0, 0.4429], ["Se", "1a", 0.8583, 0, 0.7404], ["Se", "1a", 0.8192, 0, 0.2008], ["Se", "1b", 0.3194, 0.5, 0.7813]], "relaxed_in": "r²SCAN+rVV10", "starting_structure": "a calculated one from the Alexandria database"}, "ground_state": {"method": "r²SCAN+rVV10", "program": "dft", "energy_above_hull_meV_per_atom": 97, "magnetic_order": "none"}, "run_times": {"this_property": ["r²SCAN+rVV10 single point with band energies, 6 runs (8 atoms, 96 k-points): from 11 s (bands at 48 k-points) to 22 s (bands at 320 k-points) on 16 vCPUs (AMD EPYC), summing to 91 s.", "BoltzTraP2, band interpolation and Boltzmann transport (8 atoms, 3 bands, 586 irreducible k-points): 25 s on 4 vCPUs (AMD EPYC).", "Together these used 26 vCPU-minutes."]}}